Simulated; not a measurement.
{"formula": "TlFeBr3", "space_group": "Pnma", "property": "infrared spectrum", "method": {"name": "r²SCAN+U+rVV10 (U = 2.5 eV on Fe), from the harmonic vibrations at Γ and the Born charges, with those charges from Berry phases, and with the electronic permittivity in HSE06", "program": "dft", "known_error": "In our tests of r²SCAN on 200 measured infrared and Raman lines of 41 crystals, half of the frequencies were within 1.6% and nine in ten within 7%, soft ones worst, but no intensity was compared with a measurement; none of those tests was on a magnet."}, "notes": ["In our tests HSE06's electronic permittivity was 5% below the measured one in MnO, and 7 to 25% below PBEsol+U's in four oxides.", "By symmetry, the optical modes are 10Ag + 5B1g + 10B2g + 5B3g, seen in Raman spectra alone; 9B1u + 4B2u + 9B3u, seen in infrared spectra alone; and 5Au, seen in neither.", "Only a few kinds of bond are examined in naming a mode's motion, so it may also stretch others.", "The lines are at their harmonic, transverse frequencies. Stability away from Γ wasn't calculated. Intensities are areas, averaged over directions and for a mole of the formula as it's written. A relative one has the largest as 100, and is null where symmetry forbids the line. Brackets give the direction of the field that is absorbed. Only the main shares of the kinetic energy are given.", "The values leave out spin–orbit coupling.", "The remaining notes are on the crystal's structure and ground state.", "In our tests on five chlorides and bromides, the gap in r²SCAN with a U was up to 1.5 eV too narrow.", "With spin–orbit coupling a gap in r²SCAN+U+rVV10 is usually too narrow, so it needn't be nearer the real one than the gap without.", "r²SCAN+U+rVV10 can choose the wrong magnetic order, or give one to a crystal that really has none."], "caution": "Some of these results are doubtful; see the notes after them.", "structure": {"cell": {"a": 9.253, "b": 3.98, "c": 14.958}, "sites": [["Tl", "4c", 0.0574, 0.25, 0.1717], ["Fe", "4c", 0.3398, 0.25, 0.9464], ["Br", "4c", 0.2252, 0.25, 0.7929], ["Br", "4c", 0.3256, 0.25, 0.5041], ["Br", "4c", 0.4743, 0.25, 0.1015]], "relaxed_in": "r²SCAN+U+rVV10 (U = 2.5 eV on Fe)", "starting_structure": "a calculated one from the Materials Project"}, "values": {"infrared_active_lines": 22, "strongest_line_cm-1": 141, "its_intensity_km_per_mol": 147, "total_intensity_km_per_mol": 593, "highest_polar_longitudinal_frequency_cm-1": 232, "lines": [{"frequency_cm-1": 25, "symmetry": "Ag", "relative_intensity": null, "raman_active": true, "kinetic_energy": "Tl 89%"}, {"frequency_cm-1": 28, "symmetry": "B1g", "relative_intensity": null, "raman_active": true, "kinetic_energy": "Tl 91%"}, {"frequency_cm-1": 30, "symmetry": "Au", "relative_intensity": null, "raman_active": false, "kinetic_energy": "Tl 48%, Br 38%"}, {"frequency_cm-1": 30, "symmetry": "B1u (∥ c)", "relative_intensity": 0, "raman_active": false, "kinetic_energy": "Br 57%, Tl 25%, Fe 19%"}, {"frequency_cm-1": 35, "symmetry": "B3g", "relative_intensity": null, "raman_active": true, "kinetic_energy": "Tl 99%"}, {"frequency_cm-1": 39, "symmetry": "B3u (∥ a)", "relative_intensity": 4, "raman_active": false, "kinetic_energy": "Tl 87%"}, {"frequency_cm-1": 40, "symmetry": "Au", "relative_intensity": null, "raman_active": false, "kinetic_energy": "Tl 51%, Br 36%"}, {"frequency_cm-1": 40, "symmetry": "Ag", "relative_intensity": null, "raman_active": true, "kinetic_energy": "Tl 71%, Br 18%"}, {"frequency_cm-1": 40, "symmetry": "B2g", "relative_intensity": null, "raman_active": true, "kinetic_energy": "Tl 83%"}, {"frequency_cm-1": 41, "symmetry": "B2u (∥ b)", "relative_intensity": 8, "raman_active": false, "kinetic_energy": "Tl 54%, Br 33%"}, {"frequency_cm-1": 43, "symmetry": "B3u (∥ a)", "relative_intensity": 12, "raman_active": false, "kinetic_energy": "Tl 53%, Br 42%"}, {"frequency_cm-1": 49, "symmetry": "B1u (∥ c)", "relative_intensity": 11, "raman_active": false, "kinetic_energy": "Br 47%, Tl 45%"}, {"frequency_cm-1": 54, "symmetry": "B3u (∥ a)", "relative_intensity": 2, "raman_active": false, "kinetic_energy": "Br 72%, Fe 25%"}, {"frequency_cm-1": 54, "symmetry": "B2g", "relative_intensity": null, "raman_active": true, "kinetic_energy": "Tl 72%, Br 26%"}, {"frequency_cm-1": 57, "symmetry": "B1u (∥ c)", "relative_intensity": 12, "raman_active": false, "kinetic_energy": "Tl 78%, Br 21%"}, {"frequency_cm-1": 60, "symmetry": "Ag", "relative_intensity": null, "raman_active": true, "kinetic_energy": "Br 67%, Tl 27%"}, {"frequency_cm-1": 62, "symmetry": "B2g", "relative_intensity": null, "raman_active": true, "kinetic_energy": "Br 52%, Tl 33%"}, {"frequency_cm-1": 66, "symmetry": "B1g", "relative_intensity": null, "raman_active": true, "kinetic_energy": "Br 70%, Fe 28%"}, {"frequency_cm-1": 67, "symmetry": "B3g", "relative_intensity": null, "raman_active": true, "kinetic_energy": "Br 69%, Fe 30%"}, {"frequency_cm-1": 77, "symmetry": "B3u (∥ a)", "relative_intensity": 25, "raman_active": false, "kinetic_energy": "Br 89%"}, {"frequency_cm-1": 80, "symmetry": "B1u (∥ c)", "relative_intensity": 14, "raman_active": false, "kinetic_energy": "Br 90%"}, {"frequency_cm-1": 80, "symmetry": "Ag", "relative_intensity": null, "raman_active": true, "kinetic_energy": "Br 80%, Fe 15%"}, {"frequency_cm-1": 81, "symmetry": "B2u (∥ b)", "relative_intensity": 22, "raman_active": false, "kinetic_energy": "Br 90%"}, {"frequency_cm-1": 81, "symmetry": "B1g", "relative_intensity": null, "raman_active": true, "kinetic_energy": "Br 79%"}, {"frequency_cm-1": 81, "symmetry": "Au", "relative_intensity": null, "raman_active": false, "kinetic_energy": "Br 98%"}, {"frequency_cm-1": 84, "symmetry": "B3g", "relative_intensity": null, "raman_active": true, "kinetic_energy": "Br 87%"}, {"frequency_cm-1": 85, "symmetry": "B2g", "relative_intensity": null, "raman_active": true, "kinetic_energy": "Br 86%"}, {"frequency_cm-1": 91, "symmetry": "Ag", "relative_intensity": null, "raman_active": true, "kinetic_energy": "Br 82%, Fe 15%"}, {"frequency_cm-1": 91, "symmetry": "B2g", "relative_intensity": null, "raman_active": true, "kinetic_energy": "Br 79%, Fe 18%"}, {"frequency_cm-1": 93, "symmetry": "B2u (∥ b)", "relative_intensity": 0, "raman_active": false, "kinetic_energy": "Br 96%"}, {"frequency_cm-1": 93, "symmetry": "B3g", "relative_intensity": null, "raman_active": true, "kinetic_energy": "Br 99%"}, {"frequency_cm-1": 93, "symmetry": "Au", "relative_intensity": null, "raman_active": false, "kinetic_energy": "Br 96%"}, {"frequency_cm-1": 94, "symmetry": "B1g", "relative_intensity": null, "raman_active": true, "kinetic_energy": "Br 98%"}, {"frequency_cm-1": 97, "symmetry": "Ag", "relative_intensity": null, "raman_active": true, "kinetic_energy": "Br 90%"}, {"frequency_cm-1": 107, "symmetry": "B3u (∥ a)", "relative_intensity": 9, "raman_active": false, "kinetic_energy": "Br 89%"}, {"frequency_cm-1": 109, "symmetry": "B2g", "relative_intensity": null, "raman_active": true, "kinetic_energy": "Br 89%"}, {"frequency_cm-1": 113, "symmetry": "B1u (∥ c)", "relative_intensity": 0, "raman_active": false, "kinetic_energy": "Br 89%"}, {"frequency_cm-1": 114, "symmetry": "B3u (∥ a)", "relative_intensity": 1, "raman_active": false, "kinetic_energy": "Br 99%"}, {"frequency_cm-1": 123, "symmetry": "B1u (∥ c)", "relative_intensity": 0, "raman_active": false, "kinetic_energy": "Br 99%"}, {"frequency_cm-1": 124, "symmetry": "Ag", "relative_intensity": null, "raman_active": true, "kinetic_energy": "Br 91%"}, {"frequency_cm-1": 127, "symmetry": "B2g", "relative_intensity": null, "raman_active": true, "kinetic_energy": "Br 93%"}, {"frequency_cm-1": 141, "symmetry": "Au", "relative_intensity": null, "raman_active": false, "kinetic_energy": "Fe 68%, Br 32%", "motion": "stretches Fe–Br"}, {"frequency_cm-1": 141, "symmetry": "B2u (∥ b)", "relative_intensity": 100, "raman_active": false, "kinetic_energy": "Fe 67%, Br 33%", "motion": "stretches Fe–Br"}, {"frequency_cm-1": 149, "symmetry": "B3g", "relative_intensity": null, "raman_active": true, "kinetic_energy": "Fe 55%, Br 45%", "motion": "stretches Fe–Br"}, {"frequency_cm-1": 150, "symmetry": "B1g", "relative_intensity": null, "raman_active": true, "kinetic_energy": "Fe 55%, Br 45%", "motion": "stretches Fe–Br"}, {"frequency_cm-1": 151, "symmetry": "B2g", "relative_intensity": null, "raman_active": true, "kinetic_energy": "Br 98%"}, {"frequency_cm-1": 152, "symmetry": "B1u (∥ c)", "relative_intensity": 0, "raman_active": false, "kinetic_energy": "Br 97%"}, {"frequency_cm-1": 152, "symmetry": "Ag", "relative_intensity": null, "raman_active": true, "kinetic_energy": "Br 98%"}, {"frequency_cm-1": 153, "symmetry": "B3u (∥ a)", "relative_intensity": 4, "raman_active": false, "kinetic_energy": "Br 93%", "motion": "stretches Fe–Br"}, {"frequency_cm-1": 160, "symmetry": "B3u (∥ a)", "relative_intensity": 69, "raman_active": false, "kinetic_energy": "Fe 68%, Br 32%", "motion": "stretches Fe–Br"}, {"frequency_cm-1": 164, "symmetry": "B1u (∥ c)", "relative_intensity": 0, "raman_active": false, "kinetic_energy": "Fe 70%, Br 29%", "motion": "stretches Fe–Br"}, {"frequency_cm-1": 169, "symmetry": "Ag", "relative_intensity": null, "raman_active": true, "kinetic_energy": "Fe 65%, Br 35%", "motion": "stretches Fe–Br"}, {"frequency_cm-1": 170, "symmetry": "B2g", "relative_intensity": null, "raman_active": true, "kinetic_energy": "Fe 64%, Br 35%", "motion": "stretches Fe–Br"}, {"frequency_cm-1": 202, "symmetry": "B1u (∥ c)", "relative_intensity": 100, "raman_active": false, "kinetic_energy": "Fe 77%, Br 23%", "motion": "stretches Fe–Br"}, {"frequency_cm-1": 208, "symmetry": "Ag", "relative_intensity": null, "raman_active": true, "kinetic_energy": "Fe 71%, Br 29%", "motion": "stretches Fe–Br"}, {"frequency_cm-1": 216, "symmetry": "B2g", "relative_intensity": null, "raman_active": true, "kinetic_energy": "Fe 69%, Br 30%", "motion": "stretches Fe–Br"}, {"frequency_cm-1": 227, "symmetry": "B3u (∥ a)", "relative_intensity": 5, "raman_active": false, "kinetic_energy": "Fe 73%, Br 26%", "motion": "stretches Fe–Br"}]}, "ground_state": {"method": "r²SCAN+U+rVV10", "program": "dft", "energy_above_hull_meV_per_atom": 0, "magnetic_order": "antiferromagnetic"}, "notes_on_the_results": {"notes": ["The second strongest line, at 202 cm⁻¹, is 100% as strong as the strongest, so a small error could make them change places.", "The Born charges, as means over directions and each element's atoms, are 2.06 for Tl, 2.32 for Fe and −1.46 for Br. A line's dipole needn't follow from the mean Born charges, since their principal values run from 1.86 to 2.67 for Fe and from −1.89 to −1.06 for Br."]}, "run_times": {"this_property": ["r²SCAN+U+rVV10 finite-difference Γ-point phonons with their ground state (20 atoms, 36 k-points, spin-polarised): 34 min on 16 vCPUs (Intel Xeon).", "r²SCAN+U+rVV10 single point with Berry-phase polarisation, 21 runs (20 atoms, 64 k-points, spin-polarised): 47 s to 2.2 min each on 16 vCPUs, summing to 34 min.", "HSE06 single point (20 atoms, 8 k-points, spin-polarised): 10 min on 16 vCPUs (Intel Xeon).", "HSE06 DFPT permittivity and Born charges with their ground state (20 atoms, 8 k-points, further k-points of its own for the field's response, spin-polarised): 13 min on 32 vCPUs (Intel Xeon).", "Together these used 28 vCPU-hours."]}}